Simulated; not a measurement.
{"material": "amorphous Zr₀.₇Nb₀.₃O₁.₃₁N₀.₅₆ on 4H-SiC", "family": "amorphous insulators on GaN and silicon carbide", "design": {"channel": "4H-SiC", "host": "Zr", "guest": "Nb", "share": 0.3, "nitrogen": 0.3}, "what": "one periodic stack of amorphous Zr₀.₇Nb₀.₃O₁.₃₁N₀.₅₆ and 4H-SiC(0001), with two interfaces", "formula": "Nb10Zr24C120H24N22O52Si120", "method": "Quenched from the melt with the learned potential PET-MAD, and partly relaxed in r²SCAN with the channel's inner planes held. The barriers use this stack's line-up, HSE06 edges for the channel, and dielectric-dependent PBE0 edges for the vibrating glass. The channel is two mirrored halves, whose backs are capped with hydrogen and face each other across a gap.", "check_against_measurements": {"summary": "Barriers for holes were compared with 18 photoemission values from three groups, mostly of simple oxides on GaN. A change of insulator within one group's values was 0.63 eV off, against 1.03 eV for predicting no change, but among the metal oxides alone it was hardly better than predicting no change. Barriers for electrons failed the same check (1.6 eV off, no better than no change), and oxynitrides, the interface's own dipole and the other properties are unchecked.", "properties": {"barrier for holes": {"bar": "missed, with an error in a change of 0.63 eV, where 0.5 was allowed and predicting no change gives 1.03", "least_change_taken_as_resolved": "0.65 eV"}}, "failed": {"barrier for electrons": "an error in a change of 1.63 eV, against a bar of 0.50 and 1.60 for predicting no change"}}, "known_limit": "Against 12 measured cases on GaN and SiC, ten of this method's conduction edges were within about 0.8 eV, as often high as low. MgO's was about 3 eV too low, and that of an oxide of Al and Ti 1.5 eV too high. So a change in the barrier for electrons between insulators was no better than predicting none.", "caveats": ["By our own rule, a cell is partly crystallised if its cations' strongest Bragg peak is over half a perfect crystal's. Glassy ones have 0.15 to 0.4 of it, and some lie between.", "The hybrid's gaps of these glasses can miss those of real films by about 2 eV either way. Silica's is 9.9 eV against a measured 8.9 (Afanas'ev and Stesmans, 2000), and MgO's barriers on GaN are 2.3 eV for holes and 0.1 for electrons, against a measured 1.2 and 2.8 (Supardan and colleagues, 2019)."], "quench_ps": 13.8, "partly_crystallised": false, "strongest_bragg_peak_of_the_cations": 0.258, "barriers_ev": {"electrons": -0.791, "holes": 1.076}, "r2scan_gap_at_one_k_point_ev": 1.724, "largest_force_left_ev_angstrom": 0.402, "structure_from_learned_potential": {"lattice_angstrom": [[9.228, 5.328, 0.0], [-9.228, 5.328, 0.0], [0.0, 0.0, 44.131]], "sites_fractional": [["Si", 0.9936, 0.5018, 0.6207], ["Si", 0.1629, 0.8335, 0.6213], ["Si", 0.9948, 0.0009, 0.6206], ["Si", 0.166, 0.3361, 0.6208], ["Si", 0.3306, 0.6698, 0.6206], ["Si", 0.3243, 0.1639, 0.6214], ["Si", 0.4983, 0.5041, 0.6206], ["Si", 0.6638, 0.8372, 0.62], ["Si", 0.4971, 0.0054, 0.6219], ["Si", 0.6583, 0.3328, 0.6218], ["Si", 0.8273, 0.6636, 0.621], ["Si", 0.833, 0.1689, 0.6219], ["C", 0.1628, 0.6674, 0.6069], ["C", 0.329, 0.0004, 0.607], ["C", 0.1619, 0.1669, 0.6066], ["C", 0.3322, 0.5037, 0.6066], ["C", 0.4964, 0.837, 0.6066], ["C", 0.4924, 0.3328, 0.6073], ["C", 0.6649, 0.6687, 0.6064], ["C", 0.831, 0.0026, 0.6063], ["C", 0.6654, 0.1692, 0.6077], ["C", 0.8268, 0.4985, 0.6065], ["C", 0.9955, 0.8324, 0.6075], ["C", 0.9984, 0.3364, 0.6074], ["Si", 0.1661, 0.6669, 0.564], ["Si", 0.3327, 1.0, 0.5641], ["Si", 0.166, 0.1667, 0.5639], ["Si", 0.3333, 0.5008, 0.5639], ["Si", 0.4993, 0.8342, 0.564], ["Si", 0.4985, 0.333, 0.5643], ["Si", 0.6665, 0.6669, 0.5638], ["Si", 0.833, 0.0006, 0.5638], ["Si", 0.6665, 0.1669, 0.5645], ["Si", 0.832, 0.4995, 0.5639], ["Si", 0.9991, 0.833, 0.5642], ["Si", 0.9996, 0.3338, 0.5643], ["C", 0.1667, 0.5, 0.5498], ["C", 0.3333, 0.8333, 0.5498], ["C", 0.1667, 1.0, 0.5498], ["C", 0.3333, 0.3333, 0.5498], ["C", 0.5, 0.6667, 0.5498], ["C", 0.5, 0.1667, 0.5498], ["C", 0.6667, 0.5, 0.5498], ["C", 0.8333, 0.8333, 0.5498], ["C", 0.6667, 1.0, 0.5498], ["C", 0.8333, 0.3333, 0.5498], ["C", 0.0, 0.6667, 0.5498], ["C", 0.0, 0.1667, 0.5498], ["Si", 0.1667, 0.5, 0.5069], ["Si", 0.3333, 0.8333, 0.5069], ["Si", 0.1667, 1.0, 0.5069], ["Si", 0.3333, 0.3333, 0.5069], ["Si", 0.5, 0.6667, 0.5069], ["Si", 0.5, 0.1667, 0.5069], ["Si", 0.6667, 0.5, 0.5069], ["Si", 0.8333, 0.8333, 0.5069], ["Si", 0.6667, 1.0, 0.5069], ["Si", 0.8333, 0.3333, 0.5069], ["Si", 0.0, 0.6667, 0.5069], ["Si", 0.0, 0.1667, 0.5069], ["C", 0.1667, 0.6667, 0.4926], ["C", 0.3333, 0.0, 0.4926], ["C", 0.1667, 0.1667, 0.4926], ["C", 0.3333, 0.5, 0.4926], ["C", 0.5, 0.8333, 0.4926], ["C", 0.5, 0.3333, 0.4926], ["C", 0.6667, 0.6667, 0.4926], ["C", 0.8333, 0.0, 0.4926], ["C", 0.6667, 0.1667, 0.4926], ["C", 0.8333, 0.5, 0.4926], ["C", 0.0, 0.8333, 0.4926], ["C", 0.0, 0.3333, 0.4926], ["Si", 0.1667, 0.6667, 0.4498], ["Si", 0.3333, 0.0, 0.4498], ["Si", 0.1667, 0.1667, 0.4498], ["Si", 0.3333, 0.5, 0.4498], ["Si", 0.5, 0.8333, 0.4498], ["Si", 0.5, 0.3333, 0.4498], ["Si", 0.6667, 0.6667, 0.4498], ["Si", 0.8333, 0.0, 0.4498], ["Si", 0.6667, 0.1667, 0.4498], ["Si", 0.8333, 0.5, 0.4498], ["Si", 0.0, 0.8333, 0.4498], ["Si", 0.0, 0.3333, 0.4498], ["C", 1.0, 0.5, 0.4357], ["C", 0.1667, 0.8333, 0.4357], ["C", 0.0, 0.0, 0.4357], ["C", 0.1667, 0.3333, 0.4357], ["C", 0.3333, 0.6667, 0.4357], ["C", 0.3333, 0.1667, 0.4357], ["C", 0.5, 0.5, 0.4357], ["C", 0.6667, 0.8333, 0.4357], ["C", 0.5, 1.0, 0.4357], ["C", 0.6667, 0.3333, 0.4357], ["C", 0.8333, 0.6667, 0.4357], ["C", 0.8333, 0.1667, 0.4357], ["Si", 1.0, 0.5, 0.3928], ["Si", 0.1667, 0.8333, 0.3928], ["Si", 0.0, 0.0, 0.3928], ["Si", 0.1667, 0.3333, 0.3928], ["Si", 0.3333, 0.6667, 0.3928], ["Si", 0.3333, 0.1667, 0.3928], ["Si", 0.5, 0.5, 0.3928], ["Si", 0.6667, 0.8333, 0.3928], ["Si", 0.5, 1.0, 0.3928], ["Si", 0.6667, 0.3333, 0.3928], ["Si", 0.8333, 0.6667, 0.3928], ["Si", 0.8333, 0.1667, 0.3928], ["C", 0.1667, 0.6667, 0.3785], ["C", 0.3333, 0.0, 0.3785], ["C", 0.1667, 0.1667, 0.3785], ["C", 0.3333, 0.5, 0.3785], ["C", 0.5, 0.8333, 0.3785], ["C", 0.5, 0.3333, 0.3785], ["C", 0.6667, 0.6667, 0.3785], ["C", 0.8333, 0.0, 0.3785], ["C", 0.6667, 0.1667, 0.3785], ["C", 0.8333, 0.5, 0.3785], ["C", 0.0, 0.8333, 0.3785], ["C", 0.0, 0.3333, 0.3785], ["H", 0.1667, 0.6667, 0.3542], ["H", 0.3333, 0.0, 0.3542], ["H", 0.1667, 0.1667, 0.3542], ["H", 0.3333, 0.5, 0.3542], ["H", 0.5, 0.8333, 0.3542], ["H", 0.5, 0.3333, 0.3542], ["H", 0.6667, 0.6667, 0.3542], ["H", 0.8333, 0.0, 0.3542], ["H", 0.6667, 0.1667, 0.3542], ["H", 0.8333, 0.5, 0.3542], ["H", 0.0, 0.8333, 0.3542], ["H", 0.0, 0.3333, 0.3542], ["Si", 0.9999, 0.5022, 0.9989], ["Si", 0.1721, 0.8363, 0.9994], ["Si", 0.0043, 0.008, 0.9978], ["Si", 0.1712, 0.341, 0.9996], ["Si", 0.3387, 0.6751, 0.9981], ["Si", 0.3371, 0.1699, 1.0], ["Si", 0.5041, 0.504, 0.9996], ["Si", 0.6747, 0.8357, 0.999], ["Si", 0.5051, 0.0077, 0.9999], ["Si", 0.6683, 0.3377, 0.0012], ["Si", 0.8372, 0.669, 0.0004], ["Si", 0.8367, 0.173, 0.9986], ["C", 0.169, 0.6687, 0.0134], ["C", 0.3356, 0.0028, 0.0142], ["C", 0.1697, 0.171, 0.0133], ["C", 0.3381, 0.5072, 0.0131], ["C", 0.5072, 0.8389, 0.0129], ["C", 0.5006, 0.3366, 0.0146], ["C", 0.6708, 0.6695, 0.0142], ["C", 0.8374, 0.0048, 0.013], ["C", 0.671, 0.1715, 0.0143], ["C", 0.8361, 0.5037, 0.0147], ["C", 0.0043, 0.8393, 0.0125], ["C", 0.0025, 0.3374, 0.0136], ["Si", 0.1671, 0.6668, 0.0565], ["Si", 0.3335, 0.0003, 0.057], ["Si", 0.1668, 0.1671, 0.0566], ["Si", 0.3341, 0.5015, 0.0565], ["Si", 0.5014, 0.8342, 0.0564], ["Si", 0.4997, 0.3338, 0.0572], ["Si", 0.6672, 0.6671, 0.057], ["Si", 0.834, 0.001, 0.0565], ["Si", 0.6676, 0.1673, 0.057], ["Si", 0.834, 0.5007, 0.0572], ["Si", 0.001, 0.8348, 0.0564], ["Si", 0.0002, 0.334, 0.0566], ["C", 0.1667, 0.5, 0.0712], ["C", 0.3333, 0.8333, 0.0712], ["C", 0.1667, 1.0, 0.0712], ["C", 0.3333, 0.3333, 0.0712], ["C", 0.5, 0.6667, 0.0712], ["C", 0.5, 0.1667, 0.0712], ["C", 0.6667, 0.5, 0.0712], ["C", 0.8333, 0.8333, 0.0712], ["C", 0.6667, 1.0, 0.0712], ["C", 0.8333, 0.3333, 0.0712], ["C", 0.0, 0.6667, 0.0712], ["C", 0.0, 0.1667, 0.0712], ["Si", 0.1667, 0.5, 0.1141], ["Si", 0.3333, 0.8333, 0.1141], ["Si", 0.1667, 1.0, 0.1141], ["Si", 0.3333, 0.3333, 0.1141], ["Si", 0.5, 0.6667, 0.1141], ["Si", 0.5, 0.1667, 0.1141], ["Si", 0.6667, 0.5, 0.1141], ["Si", 0.8333, 0.8333, 0.1141], ["Si", 0.6667, 1.0, 0.1141], ["Si", 0.8333, 0.3333, 0.1141], ["Si", 0.0, 0.6667, 0.1141], ["Si", 0.0, 0.1667, 0.1141], ["C", 0.1667, 0.6667, 0.1284], ["C", 0.3333, 0.0, 0.1284], ["C", 0.1667, 0.1667, 0.1284], ["C", 0.3333, 0.5, 0.1284], ["C", 0.5, 0.8333, 0.1284], ["C", 0.5, 0.3333, 0.1284], ["C", 0.6667, 0.6667, 0.1284], ["C", 0.8333, 0.0, 0.1284], ["C", 0.6667, 0.1667, 0.1284], ["C", 0.8333, 0.5, 0.1284], ["C", 0.0, 0.8333, 0.1284], ["C", 0.0, 0.3333, 0.1284], ["Si", 0.1667, 0.6667, 0.1712], ["Si", 0.3333, 0.0, 0.1712], ["Si", 0.1667, 0.1667, 0.1712], ["Si", 0.3333, 0.5, 0.1712], ["Si", 0.5, 0.8333, 0.1712], ["Si", 0.5, 0.3333, 0.1712], ["Si", 0.6667, 0.6667, 0.1712], ["Si", 0.8333, 0.0, 0.1712], ["Si", 0.6667, 0.1667, 0.1712], ["Si", 0.8333, 0.5, 0.1712], ["Si", 0.0, 0.8333, 0.1712], ["Si", 0.0, 0.3333, 0.1712], ["C", 1.0, 0.5, 0.1853], ["C", 0.1667, 0.8333, 0.1853], ["C", 0.0, 0.0, 0.1853], ["C", 0.1667, 0.3333, 0.1853], ["C", 0.3333, 0.6667, 0.1853], ["C", 0.3333, 0.1667, 0.1853], ["C", 0.5, 0.5, 0.1853], ["C", 0.6667, 0.8333, 0.1853], ["C", 0.5, 1.0, 0.1853], ["C", 0.6667, 0.3333, 0.1853], ["C", 0.8333, 0.6667, 0.1853], ["C", 0.8333, 0.1667, 0.1853], ["Si", 1.0, 0.5, 0.2282], ["Si", 0.1667, 0.8333, 0.2282], ["Si", 0.0, 0.0, 0.2282], ["Si", 0.1667, 0.3333, 0.2282], ["Si", 0.3333, 0.6667, 0.2282], ["Si", 0.3333, 0.1667, 0.2282], ["Si", 0.5, 0.5, 0.2282], ["Si", 0.6667, 0.8333, 0.2282], ["Si", 0.5, 1.0, 0.2282], ["Si", 0.6667, 0.3333, 0.2282], ["Si", 0.8333, 0.6667, 0.2282], ["Si", 0.8333, 0.1667, 0.2282], ["C", 0.1667, 0.6667, 0.2425], ["C", 0.3333, 0.0, 0.2425], ["C", 0.1667, 0.1667, 0.2425], ["C", 0.3333, 0.5, 0.2425], ["C", 0.5, 0.8333, 0.2425], ["C", 0.5, 0.3333, 0.2425], ["C", 0.6667, 0.6667, 0.2425], ["C", 0.8333, 0.0, 0.2425], ["C", 0.6667, 0.1667, 0.2425], ["C", 0.8333, 0.5, 0.2425], ["C", 0.0, 0.8333, 0.2425], ["C", 0.0, 0.3333, 0.2425], ["H", 0.1667, 0.6667, 0.2668], ["H", 0.3333, 0.0, 0.2668], ["H", 0.1667, 0.1667, 0.2668], ["H", 0.3333, 0.5, 0.2668], ["H", 0.5, 0.8333, 0.2668], ["H", 0.5, 0.3333, 0.2668], ["H", 0.6667, 0.6667, 0.2668], ["H", 0.8333, 0.0, 0.2668], ["H", 0.6667, 0.1667, 0.2668], ["H", 0.8333, 0.5, 0.2668], ["H", 0.0, 0.8333, 0.2668], ["H", 0.0, 0.3333, 0.2668], ["O", 0.6262, 0.8647, 0.8349], ["O", 0.6772, 0.478, 0.9095], ["O", 0.5042, 0.5192, 0.6583], ["Zr", 0.1175, 0.9653, 0.6913], ["O", 0.6536, 0.2608, 0.7191], ["O", 0.8115, 0.646, 0.659], ["N", 0.213, 0.3261, 0.8353], ["O", 0.1768, 0.8295, 0.9615], ["N", 0.3916, 0.3196, 0.716], ["O", 0.5266, 0.5103, 0.8237], ["Zr", 0.6765, 0.5273, 0.8636], ["Zr", 0.7979, 0.4657, 0.6895], ["O", 0.11, 0.001, 0.7645], ["N", 0.0656, 0.7796, 0.7168], ["Zr", 0.2491, 0.4989, 0.8042], ["O", 0.0986, 0.1358, 0.712], ["Nb", 0.9912, 0.5847, 0.8085], ["Zr", 0.4745, 0.1942, 0.6908], ["O", 0.3082, 0.1458, 0.659], ["N", 0.3418, 0.804, 0.712], ["O", 0.2966, 0.9284, 0.7952], ["O", 0.7031, 0.1068, 0.7881], ["Nb", 0.79, 0.275, 0.8199], ["O", 0.1044, 0.0704, 0.8968], ["Zr", 0.3335, 0.4406, 0.6898], ["Zr", 0.0109, 0.6812, 0.9335], ["N", 0.6078, 0.6705, 0.8881], ["O", 0.9039, 0.2457, 0.8458], ["N", 0.8905, 0.7537, 0.9041], ["Zr", 0.1957, 0.6919, 0.8728], ["N", 0.9826, 0.4983, 0.9599], ["O", 0.178, 0.3458, 0.9626], ["Zr", 0.3949, 0.6917, 0.7463], ["N", 0.4427, 0.6837, 0.794], ["O", 0.3396, 0.1739, 0.9623], ["Zr", 0.8924, 0.7563, 0.7454], ["O", 0.8929, 0.2061, 0.7301], ["N", 0.5188, 0.3063, 0.86], ["Zr", 0.0504, 0.4167, 0.7465], ["O", 0.3817, 0.3129, 0.9129], ["Nb", 0.3666, 0.2905, 0.8286], ["O", 0.498, 0.6429, 0.7102], ["Zr", 0.6839, 0.7033, 0.6868], ["O", 0.7792, 0.7105, 0.8363], ["Zr", 0.6721, 0.6405, 0.9323], ["O", 0.1545, 0.5838, 0.8308], ["Zr", 0.6783, 0.11, 0.7426], ["N", 0.0005, 0.7321, 0.7818], ["O", 0.0675, 0.7693, 0.8432], ["Zr", 0.8816, 0.0711, 0.6942], ["O", 0.4448, 0.0722, 0.906], ["N", 0.9375, 0.3968, 0.788], ["Nb", 0.9215, 0.3467, 0.9294], ["O", 0.842, 0.6688, 0.9625], ["O", 0.9657, 0.492, 0.7147], ["Zr", 0.382, 0.8623, 0.9324], ["O", 0.3047, 0.0402, 0.7192], ["O", 0.1554, 0.8295, 0.6589], ["N", 0.4914, 0.0146, 0.6613], ["N", 0.6637, 0.9641, 0.7117], ["Zr", 0.2349, 0.8591, 0.7507], ["Nb", 0.5785, 0.8243, 0.8817], ["Zr", 0.0074, 0.1513, 0.8659], ["O", 0.7488, 0.5859, 0.7185], ["O", 0.0233, 0.2486, 0.9101], ["O", 0.9992, 0.988, 0.8407], ["O", 0.9844, 0.5161, 0.6578], ["O", 0.3868, 0.8918, 0.8488], ["O", 0.349, 0.7023, 0.9614], ["O", 0.7362, 0.767, 0.7738], ["Nb", 0.0434, 0.8781, 0.8801], ["O", 0.1839, 0.3427, 0.6573], ["Nb", 0.2496, 0.2207, 0.7481], ["O", 0.8723, 0.8723, 0.7082], ["Nb", 0.6411, 0.7156, 0.8112], ["N", 0.2756, 0.0829, 0.8421], ["O", 0.0315, 0.5417, 0.9011], ["Zr", 0.1166, 0.9387, 0.8096], ["N", 0.6399, 0.3302, 0.6603], ["O", 0.0061, 0.0246, 0.9596], ["O", 0.9939, 0.0009, 0.6579], ["O", 0.521, 0.515, 0.9624], ["Nb", 0.4371, 0.097, 0.863], ["Zr", 0.1473, 0.6584, 0.6908], ["O", 0.8148, 0.9999, 0.8858], ["O", 0.4736, 0.9169, 0.7599], ["Zr", 0.8262, 0.016, 0.9333], ["Zr", 0.5398, 0.2711, 0.9282], ["O", 0.3288, 0.6783, 0.6583], ["O", 0.8496, 0.1697, 0.6587], ["N", 0.6604, 0.8401, 0.6586], ["N", 0.1767, 0.837, 0.9016], ["O", 0.6042, 0.9277, 0.9196], ["O", 0.5867, 0.1303, 0.832], ["N", 0.193, 0.631, 0.7642], ["N", 0.3762, 0.7288, 0.8935], ["N", 0.8126, 0.4644, 0.8315], ["Zr", 0.2019, 0.2132, 0.9345], ["Zr", 0.4918, 0.9269, 0.8077], ["O", 0.749, 0.2827, 0.9106], ["O", 0.7023, 0.8306, 0.9612], ["O", 0.4972, 0.0189, 0.9633], ["O", 0.6592, 0.3384, 0.9648], ["O", 0.2137, 0.5137, 0.7109], ["Nb", 0.5028, 0.8693, 0.683], ["N", 0.8401, 0.1791, 0.9591], ["O", 0.3602, 0.2404, 0.7861], ["N", 0.2094, 0.3663, 0.7627]]}, "structure_after_r2scan": {"lattice_angstrom": [[9.228, 5.328, 0.0], [-9.228, 5.328, 0.0], [0.0, 0.0, 44.131]], "sites_fractional": [["Si", 0.995, 0.4995, 0.6206], ["Si", 0.1644, 0.8313, 0.6212], ["Si", 0.9967, 0.9988, 0.6208], ["Si", 0.1668, 0.3337, 0.6213], ["Si", 0.3313, 0.6665, 0.6206], ["Si", 0.326, 0.1626, 0.6217], ["Si", 0.4991, 0.5012, 0.6207], ["Si", 0.6666, 0.8347, 0.6209], ["Si", 0.4981, 0.0034, 0.622], ["Si", 0.6602, 0.3307, 0.6222], ["Si", 0.8292, 0.6611, 0.6211], ["Si", 0.8342, 0.1665, 0.6222], ["C", 0.1641, 0.6654, 0.6069], ["C", 0.3303, 0.9991, 0.6072], ["C", 0.1632, 0.1653, 0.6069], ["C", 0.3329, 0.5009, 0.6068], ["C", 0.4983, 0.8348, 0.6074], ["C", 0.4942, 0.3311, 0.6076], ["C", 0.6659, 0.6665, 0.6068], ["C", 0.8324, 0.0004, 0.6067], ["C", 0.6666, 0.167, 0.6078], ["C", 0.8283, 0.4965, 0.6066], ["C", 0.997, 0.8307, 0.6076], ["C", 0.9995, 0.3341, 0.6076], ["Si", 0.1663, 0.6665, 0.564], ["Si", 0.3329, 0.9998, 0.5642], ["Si", 0.1662, 0.1664, 0.5641], ["Si", 0.3333, 0.5001, 0.564], ["Si", 0.4998, 0.8339, 0.5642], ["Si", 0.4987, 0.3327, 0.5644], ["Si", 0.6667, 0.6666, 0.564], ["Si", 0.8332, 0.0002, 0.564], ["Si", 0.6668, 0.1667, 0.5646], ["Si", 0.832, 0.499, 0.564], ["Si", 0.9993, 0.8326, 0.5643], ["Si", 0.9998, 0.3333, 0.5644], ["C", 0.1667, 0.5, 0.5498], ["C", 0.3333, 0.8333, 0.5498], ["C", 0.1667, 1.0, 0.5498], ["C", 0.3333, 0.3333, 0.5498], ["C", 0.5, 0.6667, 0.5498], ["C", 0.5, 0.1667, 0.5498], ["C", 0.6667, 0.5, 0.5498], ["C", 0.8333, 0.8333, 0.5498], ["C", 0.6667, 1.0, 0.5498], ["C", 0.8333, 0.3333, 0.5498], ["C", 0.0, 0.6667, 0.5498], ["C", 0.0, 0.1667, 0.5498], ["Si", 0.1667, 0.5, 0.5069], ["Si", 0.3333, 0.8333, 0.5069], ["Si", 0.1667, 1.0, 0.5069], ["Si", 0.3333, 0.3333, 0.5069], ["Si", 0.5, 0.6667, 0.5069], ["Si", 0.5, 0.1667, 0.5069], ["Si", 0.6667, 0.5, 0.5069], ["Si", 0.8333, 0.8333, 0.5069], ["Si", 0.6667, 1.0, 0.5069], ["Si", 0.8333, 0.3333, 0.5069], ["Si", 0.0, 0.6667, 0.5069], ["Si", 0.0, 0.1667, 0.5069], ["C", 0.1667, 0.6667, 0.4926], ["C", 0.3333, 0.0, 0.4926], ["C", 0.1667, 0.1667, 0.4926], ["C", 0.3333, 0.5, 0.4926], ["C", 0.5, 0.8333, 0.4926], ["C", 0.5, 0.3333, 0.4926], ["C", 0.6667, 0.6667, 0.4926], ["C", 0.8333, 0.0, 0.4926], ["C", 0.6667, 0.1667, 0.4926], ["C", 0.8333, 0.5, 0.4926], ["C", 0.0, 0.8333, 0.4926], ["C", 0.0, 0.3333, 0.4926], ["Si", 0.1667, 0.6667, 0.4498], ["Si", 0.3333, 0.0, 0.4498], ["Si", 0.1667, 0.1667, 0.4498], ["Si", 0.3333, 0.5, 0.4498], ["Si", 0.5, 0.8333, 0.4498], ["Si", 0.5, 0.3333, 0.4498], ["Si", 0.6667, 0.6667, 0.4498], ["Si", 0.8333, 0.0, 0.4498], ["Si", 0.6667, 0.1667, 0.4498], ["Si", 0.8333, 0.5, 0.4498], ["Si", 0.0, 0.8333, 0.4498], ["Si", 0.0, 0.3333, 0.4498], ["C", 1.0, 0.5, 0.4357], ["C", 0.1667, 0.8333, 0.4357], ["C", 0.0, 0.0, 0.4357], ["C", 0.1667, 0.3333, 0.4357], ["C", 0.3333, 0.6667, 0.4357], ["C", 0.3333, 0.1667, 0.4357], ["C", 0.5, 0.5, 0.4357], ["C", 0.6667, 0.8333, 0.4357], ["C", 0.5, 1.0, 0.4357], ["C", 0.6667, 0.3333, 0.4357], ["C", 0.8333, 0.6667, 0.4357], ["C", 0.8333, 0.1667, 0.4357], ["Si", 1.0, 0.5, 0.3928], ["Si", 0.1667, 0.8333, 0.3928], ["Si", 0.0, 0.0, 0.3928], ["Si", 0.1667, 0.3333, 0.3928], ["Si", 0.3333, 0.6667, 0.3928], ["Si", 0.3333, 0.1667, 0.3928], ["Si", 0.5, 0.5, 0.3928], ["Si", 0.6667, 0.8333, 0.3928], ["Si", 0.5, 1.0, 0.3928], ["Si", 0.6667, 0.3333, 0.3928], ["Si", 0.8333, 0.6667, 0.3928], ["Si", 0.8333, 0.1667, 0.3928], ["C", 0.1667, 0.6667, 0.3785], ["C", 0.3333, 0.0, 0.3785], ["C", 0.1667, 0.1667, 0.3785], ["C", 0.3333, 0.5, 0.3785], ["C", 0.5, 0.8333, 0.3785], ["C", 0.5, 0.3333, 0.3785], ["C", 0.6667, 0.6667, 0.3785], ["C", 0.8333, 0.0, 0.3785], ["C", 0.6667, 0.1667, 0.3785], ["C", 0.8333, 0.5, 0.3785], ["C", 0.0, 0.8333, 0.3785], ["C", 0.0, 0.3333, 0.3785], ["H", 0.1667, 0.6667, 0.3542], ["H", 0.3333, 0.0, 0.3542], ["H", 0.1667, 0.1667, 0.3542], ["H", 0.3333, 0.5, 0.3542], ["H", 0.5, 0.8333, 0.3542], ["H", 0.5, 0.3333, 0.3542], ["H", 0.6667, 0.6667, 0.3542], ["H", 0.8333, 0.0, 0.3542], ["H", 0.6667, 0.1667, 0.3542], ["H", 0.8333, 0.5, 0.3542], ["H", 0.0, 0.8333, 0.3542], ["H", 0.0, 0.3333, 0.3542], ["Si", 0.9995, 0.4977, 0.9995], ["Si", 0.1707, 0.8328, 0.9997], ["Si", 0.0033, 0.0035, 0.9986], ["Si", 0.1705, 0.3366, 0.9994], ["Si", 0.3377, 0.6718, 0.9986], ["Si", 0.336, 0.1664, 0.001], ["Si", 0.5027, 0.5003, 0.0002], ["Si", 0.6742, 0.8322, 0.9994], ["Si", 0.504, 0.0051, 0.9997], ["Si", 0.6679, 0.3345, 0.0019], ["Si", 0.8383, 0.6662, 0.0005], ["Si", 0.8362, 0.1689, 0.9988], ["C", 0.1684, 0.6658, 0.0137], ["C", 0.3351, 0.9995, 0.0144], ["C", 0.169, 0.168, 0.0138], ["C", 0.3368, 0.5039, 0.0131], ["C", 0.5067, 0.8365, 0.0128], ["C", 0.5001, 0.3337, 0.0151], ["C", 0.6707, 0.6662, 0.0142], ["C", 0.8365, 0.0014, 0.0133], ["C", 0.6704, 0.1682, 0.0144], ["C", 0.836, 0.501, 0.0149], ["C", 0.0039, 0.8362, 0.013], ["C", 0.0027, 0.3336, 0.0138], ["Si", 0.1668, 0.6661, 0.0566], ["Si", 0.3334, 0.9995, 0.057], ["Si", 0.1666, 0.1666, 0.0567], ["Si", 0.3337, 0.5008, 0.0565], ["Si", 0.5015, 0.834, 0.0563], ["Si", 0.4996, 0.3334, 0.0574], ["Si", 0.6673, 0.6665, 0.057], ["Si", 0.8338, 0.0004, 0.0565], ["Si", 0.6675, 0.1665, 0.057], ["Si", 0.8339, 0.5003, 0.0573], ["Si", 0.0008, 0.8341, 0.0565], ["Si", 0.0002, 0.3333, 0.0567], ["C", 0.1667, 0.5, 0.0712], ["C", 0.3333, 0.8333, 0.0712], ["C", 0.1667, 1.0, 0.0712], ["C", 0.3333, 0.3333, 0.0712], ["C", 0.5, 0.6667, 0.0712], ["C", 0.5, 0.1667, 0.0712], ["C", 0.6667, 0.5, 0.0712], ["C", 0.8333, 0.8333, 0.0712], ["C", 0.6667, 1.0, 0.0712], ["C", 0.8333, 0.3333, 0.0712], ["C", 0.0, 0.6667, 0.0712], ["C", 0.0, 0.1667, 0.0712], ["Si", 0.1667, 0.5, 0.1141], ["Si", 0.3333, 0.8333, 0.1141], ["Si", 0.1667, 1.0, 0.1141], ["Si", 0.3333, 0.3333, 0.1141], ["Si", 0.5, 0.6667, 0.1141], ["Si", 0.5, 0.1667, 0.1141], ["Si", 0.6667, 0.5, 0.1141], ["Si", 0.8333, 0.8333, 0.1141], ["Si", 0.6667, 1.0, 0.1141], ["Si", 0.8333, 0.3333, 0.1141], ["Si", 0.0, 0.6667, 0.1141], ["Si", 0.0, 0.1667, 0.1141], ["C", 0.1667, 0.6667, 0.1284], ["C", 0.3333, 0.0, 0.1284], ["C", 0.1667, 0.1667, 0.1284], ["C", 0.3333, 0.5, 0.1284], ["C", 0.5, 0.8333, 0.1284], ["C", 0.5, 0.3333, 0.1284], ["C", 0.6667, 0.6667, 0.1284], ["C", 0.8333, 0.0, 0.1284], ["C", 0.6667, 0.1667, 0.1284], ["C", 0.8333, 0.5, 0.1284], ["C", 0.0, 0.8333, 0.1284], ["C", 0.0, 0.3333, 0.1284], ["Si", 0.1667, 0.6667, 0.1712], ["Si", 0.3333, 0.0, 0.1712], ["Si", 0.1667, 0.1667, 0.1712], ["Si", 0.3333, 0.5, 0.1712], ["Si", 0.5, 0.8333, 0.1712], ["Si", 0.5, 0.3333, 0.1712], ["Si", 0.6667, 0.6667, 0.1712], ["Si", 0.8333, 0.0, 0.1712], ["Si", 0.6667, 0.1667, 0.1712], ["Si", 0.8333, 0.5, 0.1712], ["Si", 0.0, 0.8333, 0.1712], ["Si", 0.0, 0.3333, 0.1712], ["C", 1.0, 0.5, 0.1853], ["C", 0.1667, 0.8333, 0.1853], ["C", 0.0, 0.0, 0.1853], ["C", 0.1667, 0.3333, 0.1853], ["C", 0.3333, 0.6667, 0.1853], ["C", 0.3333, 0.1667, 0.1853], ["C", 0.5, 0.5, 0.1853], ["C", 0.6667, 0.8333, 0.1853], ["C", 0.5, 1.0, 0.1853], ["C", 0.6667, 0.3333, 0.1853], ["C", 0.8333, 0.6667, 0.1853], ["C", 0.8333, 0.1667, 0.1853], ["Si", 1.0, 0.5, 0.2282], ["Si", 0.1667, 0.8333, 0.2282], ["Si", 0.0, 0.0, 0.2282], ["Si", 0.1667, 0.3333, 0.2282], ["Si", 0.3333, 0.6667, 0.2282], ["Si", 0.3333, 0.1667, 0.2282], ["Si", 0.5, 0.5, 0.2282], ["Si", 0.6667, 0.8333, 0.2282], ["Si", 0.5, 1.0, 0.2282], ["Si", 0.6667, 0.3333, 0.2282], ["Si", 0.8333, 0.6667, 0.2282], ["Si", 0.8333, 0.1667, 0.2282], ["C", 0.1667, 0.6667, 0.2425], ["C", 0.3333, 0.0, 0.2425], ["C", 0.1667, 0.1667, 0.2425], ["C", 0.3333, 0.5, 0.2425], ["C", 0.5, 0.8333, 0.2425], ["C", 0.5, 0.3333, 0.2425], ["C", 0.6667, 0.6667, 0.2425], ["C", 0.8333, 0.0, 0.2425], ["C", 0.6667, 0.1667, 0.2425], ["C", 0.8333, 0.5, 0.2425], ["C", 0.0, 0.8333, 0.2425], ["C", 0.0, 0.3333, 0.2425], ["H", 0.1667, 0.6667, 0.2668], ["H", 0.3333, 0.0, 0.2668], ["H", 0.1667, 0.1667, 0.2668], ["H", 0.3333, 0.5, 0.2668], ["H", 0.5, 0.8333, 0.2668], ["H", 0.5, 0.3333, 0.2668], ["H", 0.6667, 0.6667, 0.2668], ["H", 0.8333, 0.0, 0.2668], ["H", 0.6667, 0.1667, 0.2668], ["H", 0.8333, 0.5, 0.2668], ["H", 0.0, 0.8333, 0.2668], ["H", 0.0, 0.3333, 0.2668], ["O", 0.6343, 0.8426, 0.8345], ["O", 0.6601, 0.4535, 0.9135], ["O", 0.5057, 0.5137, 0.6586], ["Zr", 0.1171, 0.9514, 0.6909], ["O", 0.6553, 0.2541, 0.7196], ["O", 0.815, 0.6411, 0.6589], ["N", 0.2085, 0.2993, 0.8391], ["O", 0.1725, 0.8235, 0.9621], ["N", 0.3939, 0.3094, 0.7182], ["O", 0.4703, 0.4827, 0.8145], ["Zr", 0.7144, 0.5058, 0.8683], ["Zr", 0.8052, 0.4575, 0.6902], ["O", 0.0999, 0.9696, 0.7621], ["N", 0.0703, 0.7648, 0.7164], ["Zr", 0.2746, 0.4814, 0.8048], ["O", 0.1001, 0.1252, 0.7124], ["Nb", 0.0154, 0.5732, 0.8066], ["Zr", 0.4814, 0.1835, 0.69], ["O", 0.3134, 0.1472, 0.6595], ["N", 0.3466, 0.7964, 0.7119], ["O", 0.3013, 0.9104, 0.7962], ["O", 0.7097, 0.0823, 0.7877], ["Nb", 0.8, 0.2655, 0.8197], ["O", 0.0946, 0.0382, 0.8985], ["Zr", 0.3365, 0.4277, 0.69], ["Zr", 0.0191, 0.6682, 0.9338], ["N", 0.6254, 0.6668, 0.8902], ["O", 0.9018, 0.2095, 0.8434], ["N", 0.8977, 0.7103, 0.8995], ["Zr", 0.2075, 0.673, 0.8727], ["N", 0.9838, 0.488, 0.9605], ["O", 0.1749, 0.3353, 0.9624], ["Zr", 0.3961, 0.6832, 0.745], ["N", 0.4516, 0.6925, 0.7917], ["O", 0.3375, 0.1673, 0.9635], ["Zr", 0.9016, 0.7493, 0.7465], ["O", 0.8956, 0.1929, 0.7297], ["N", 0.5331, 0.3082, 0.8571], ["Zr", 0.0564, 0.4048, 0.747], ["O", 0.3723, 0.2828, 0.9125], ["Nb", 0.3624, 0.2688, 0.8299], ["O", 0.5033, 0.631, 0.711], ["Zr", 0.6883, 0.6911, 0.6872], ["O", 0.7361, 0.6439, 0.8348], ["Zr", 0.6711, 0.6255, 0.934], ["O", 0.1758, 0.5677, 0.8301], ["Zr", 0.685, 0.1036, 0.7431], ["N", 0.0039, 0.7194, 0.7836], ["O", 0.0869, 0.7572, 0.8426], ["Zr", 0.8783, 0.0575, 0.6931], ["O", 0.4595, 0.0645, 0.9052], ["N", 0.9269, 0.3807, 0.7859], ["Nb", 0.9335, 0.3394, 0.9295], ["O", 0.848, 0.6663, 0.9624], ["O", 0.9716, 0.4769, 0.7145], ["Zr", 0.3905, 0.8532, 0.9315], ["O", 0.3034, 0.0311, 0.7192], ["O", 0.1592, 0.8254, 0.6589], ["N", 0.4923, 0.0097, 0.6616], ["N", 0.6613, 0.9553, 0.7119], ["Zr", 0.2422, 0.8546, 0.7502], ["Nb", 0.5902, 0.8118, 0.8808], ["Zr", 0.0119, 0.1286, 0.8655], ["O", 0.7543, 0.5776, 0.7185], ["O", 0.0219, 0.2251, 0.9101], ["O", 0.0013, 0.9585, 0.8412], ["O", 0.9875, 0.5114, 0.6579], ["O", 0.4152, 0.8924, 0.85], ["O", 0.3473, 0.6969, 0.9617], ["O", 0.7387, 0.7478, 0.7733], ["Nb", 0.0566, 0.8575, 0.8788], ["O", 0.1836, 0.339, 0.658], ["Nb", 0.2443, 0.2002, 0.7472], ["O", 0.8756, 0.8624, 0.7086], ["Nb", 0.6294, 0.6905, 0.8085], ["N", 0.2819, 0.0657, 0.8467], ["O", 0.0508, 0.5276, 0.9023], ["Zr", 0.1322, 0.9343, 0.8086], ["N", 0.6441, 0.3251, 0.6609], ["O", 0.005, 0.0163, 0.9605], ["O", 0.9954, 0.9953, 0.6582], ["O", 0.5157, 0.5075, 0.963], ["Nb", 0.4544, 0.09, 0.8625], ["Zr", 0.1519, 0.6482, 0.6904], ["O", 0.8139, 0.9808, 0.8863], ["O", 0.4733, 0.9152, 0.7587], ["Zr", 0.8221, 0.0065, 0.9335], ["Zr", 0.5264, 0.2474, 0.9314], ["O", 0.3311, 0.6724, 0.6583], ["O", 0.8484, 0.1646, 0.6592], ["N", 0.6686, 0.8369, 0.6599], ["N", 0.1897, 0.8206, 0.9024], ["O", 0.6062, 0.9199, 0.9191], ["O", 0.5931, 0.1313, 0.8284], ["N", 0.1903, 0.615, 0.7658], ["N", 0.3857, 0.7126, 0.8939], ["N", 0.8499, 0.4549, 0.8362], ["Zr", 0.1932, 0.1956, 0.9344], ["Zr", 0.5044, 0.9171, 0.8062], ["O", 0.7659, 0.2848, 0.9099], ["O", 0.7019, 0.8244, 0.9619], ["O", 0.4967, 0.0169, 0.9628], ["O", 0.6588, 0.3336, 0.9657], ["O", 0.2234, 0.5074, 0.7119], ["Nb", 0.5072, 0.8629, 0.682], ["N", 0.8418, 0.172, 0.9595], ["O", 0.3193, 0.1802, 0.7889], ["N", 0.2095, 0.3471, 0.7647]]}, "definitions": "The barrier for holes is the channel's valence edge less the insulator's, and that for electrons is the insulator's conduction edge less the channel's. By our own rule, the glass's valence edge passes over one filled level for every 20 anions, which in oxides usually puts it 0.2 to 0.7 eV under the highest, and with nitrogen can put it further. Its conduction edge passes over up to as many empty levels that are spread over fewer than ten atoms.", "run_times": ["r²SCAN and HSE06 on the channel's crystal (8 atoms): 8 s on 16 vCPUs (Intel Xeon).", "melt, quench and vibrations of the glass with PET-MAD, 6 runs (106 atoms): 2,060 to 2,138 s each on 4 vCPUs (AMD EPYC).", "r²SCAN relaxation of the glass in the DFT code, 6 runs (106 atoms): 208 to 1,317 s each on 16 vCPUs (AMD EPYC, Intel Xeon).", "levels of the glass in the DFT code, once with HSE06 and twice with dielectric-dependent PBE0, 6 runs (106 atoms): 224 to 548 s each on 16 vCPUs (AMD EPYC, Intel Xeon).", "melt and quench of the insulator on the channel with PET-MAD, 10 runs (276 atoms): 1,220 to 1,739 s each on 16 vCPUs (AMD EPYC).", "r²SCAN relaxation of the stack in the DFT code, 10 runs (372 atoms): 211 to 527 s each on 16 vCPUs (AMD EPYC, Intel Xeon)."]}